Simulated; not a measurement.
{"formula": "BiVO2(SeO3)2", "space_group": "P2_1/c", "property": "an insulator's quasiparticle gap, as photoemission measures it", "method": {"name": "G₀W₀, starting from the crystal as relaxed in r²SCAN", "program": "dft", "settings": {"start": "r²SCAN"}, "as_run": ["G₀W₀ from r²SCAN, by the DFT code, on the structure that r²SCAN relaxed in the DFT code, with the screening's full dependence on frequency and without spin–orbit coupling or phonons."], "by_quantity": ["band gap, least direct gap: G₀W₀ from r²SCAN"], "in_general": "One step of many-body perturbation theory corrects a starting functional's band edges for screened exchange and correlation. Excitons, phonons and spin–orbit coupling, which usually lower absorption edges, are left out. Started from r²SCAN it averaged 0.1 eV above 24 simple solids' measured gaps, and started from HSE06 0.3, scattering by 0.2. Those tests extrapolated the basis, where this calculation takes the DFT code's correction for it, and their errors needn't hold where compact d or f levels form a band edge. The DFT code calculates the quasiparticle levels. Our own scripts extrapolate them in k-points, apply the DFT code's correction for the incomplete basis, interpolate the corrections onto the crystal's denser bands, and for heavy atoms may estimate spin–orbit coupling from its effect in r²SCAN."}, "notes": ["G₀W₀ from r²SCAN, by the DFT code, on the structure that r²SCAN relaxed in the DFT code, with the screening's full dependence on frequency and without spin–orbit coupling or phonons."], "caution": "Some of these results are doubtful; see the notes after them.", "values": {"band_gap_by_G₀W₀_from_r²SCAN_in_eV": 4.01, "least_direct_gap_by_G₀W₀_from_r²SCAN_in_eV": 4.26, "excess_of_the_least_direct_gap_over_the_band_gap_by_G₀W₀_from_r²SCAN_in_eV": 0.25}, "structure": {"cell": {"a": 6.836, "b": 7.13, "c": 27.323, "beta": 90.32}, "sites": [["Bi", "4e", 0.0726, 0.234, 0.2876], ["Bi", "4e", 0.3831, 0.7288, 0.3197], ["V", "4e", 0.3692, 0.0387, 0.5565], ["V", "4e", 0.394, 0.5216, 0.5583], ["Se", "4e", 0.0193, 0.2497, 0.4244], ["Se", "4e", 0.111, 0.2336, 0.1686], ["Se", "4e", 0.2096, 0.7488, 0.9565], ["Se", "4e", 0.4577, 0.7343, 0.1824], ["O", "4e", 0.0111, 0.5911, 0.8015], ["O", "4e", 0.0269, 0.564, 0.3033], ["O", "4e", 0.0424, 0.7373, 0.1352], ["O", "4e", 0.1065, 0.5617, 0.0522], ["O", "4e", 0.1122, 0.5586, 0.5561], ["O", "4e", 0.2006, 0.7443, 0.396], ["O", "4e", 0.3062, 0.2471, 0.0375], ["O", "4e", 0.3081, 0.2213, 0.2077], ["O", "4e", 0.3076, 0.7314, 0.2319], ["O", "4e", 0.3617, 0.5606, 0.4712], ["O", "4e", 0.3642, 0.558, 0.968], ["O", "4e", 0.3721, 0.0622, 0.3055], ["O", "4e", 0.373, 0.0947, 0.803], ["O", "4e", 0.4075, 0.0698, 0.6145], ["O", "4e", 0.4318, 0.0432, 0.1148], ["O", "4e", 0.4374, 0.7515, 0.5585]], "relaxed_in": "r²SCAN", "starting_structure": "a measured one from the Crystallography Open Database"}, "notes_on_the_results": {"notes": ["Band gap by G₀W₀: 4.01 eV, indirect, from the zone-boundary point k = (0.5, 0.5, 0) to Γ. The least direct gap is 4.26 eV, at the zone-boundary point k = (0.5, 0, 0). Here k is in the reciprocal axes of the conventional cell.", "In r²SCAN, G₀W₀'s two edge states lie 2.53 eV apart. With bare exact exchange in place of r²SCAN's exchange and correlation they would lie 13.3 eV apart, so screening takes back 9.2 eV. The quasiparticles' weights Z are 0.77 at the top and 0.72 at the bottom.", "Convergence: 9 k-points, with the screening and the empty bands cut off at 100 eV, give an unconverged 4.25 eV between the final edge states. Extrapolating the mesh, from 4 and 9 points, changes that by −0.01 eV. The DFT code's own correction for the incomplete basis, taken from two further runs on that finer mesh, one without it and one with it and with the program's own choice of bands and screening cutoff, changes those states' separation by −0.24 eV. An edge lies between the mesh's points, where the correction is interpolated. The numerical error is about ±0.25 eV, mostly from the basis. That error's share from the basis isn't measured for this crystal, but is taken as 40% of the correction, and at least 0.25 eV.", "The compact d levels of V converge very slowly with the basis in GW, so where they form a band edge, the gap rests on the DFT code's correction for that basis, and may be off by a few tenths of an eV. But its accuracy isn't established for V, where the error may be larger. Spin–orbit coupling changes r²SCAN's gap by under 0.02 eV."], "on_the_method": {"caveats": ["The compact d levels of V converge very slowly with the basis in GW, so where they form a band edge, the gap rests on the DFT code's correction for that basis, and may be off by a few tenths of an eV. But its accuracy isn't established for V, where the error may be larger.", "An edge lies between the mesh's points, where the correction is interpolated. The numerical error is about ±0.25 eV, mostly from the basis. That error's share from the basis isn't measured for this crystal, but is taken as 40% of the correction, and at least 0.25 eV."], "uncertainty_of_the_calculation": {"band gap": "0.25 eV"}}}, "run_times": {"this_calculation": ["G₀W₀@r²SCAN quasiparticle energies with their ground state, 2 runs (96 atoms, 3,456 bands, 100 eV screening cutoff): 2.7 min (4 k-points) and 4.9 min (9 k-points) on 60 vCPUs (AMD EPYC).", "G₀W₀@r²SCAN quasiparticle energies without the basis correction, with their ground state (96 atoms, 9 k-points, 3,456 bands, 100 eV screening cutoff): 8.4 min on 60 vCPUs (Intel Xeon).", "G₀W₀@r²SCAN quasiparticle energies with the basis correction, with their ground state (96 atoms, 9 k-points, 2,186 bands, 100 eV screening cutoff): 4.0 min on 60 vCPUs (Intel Xeon).", "r²SCAN single point with band energies, 2 runs (96 atoms, 12 k-points): 23 s (bands at 2 k-points) and 60 s (bands at 4 k-points) on 16 vCPUs.", "r²SCAN+SOC single point with band energies (96 atoms, 12 k-points, with a search for the band edges over many further k-points): 4.6 min on 16 vCPUs (AMD EPYC).", "Together these used 22 vCPU-hours."]}}